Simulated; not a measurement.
{"formula": "PdCu4Zn4", "space_group": "I4/mmm", "property": "relaxed structure and formation energy", "method": {"name": "r²SCAN", "program": "dft", "known_error": "On alloys and other crystals with few anions or none in our tests, it missed measured formation enthalpies by 0.05 eV per atom and volumes by 1.5% on average. Its competing phases and elements may have used any of our builds. Put on one zero, their energies agreed within 0.13 meV per atom in nine of ten, but about one magnetic run in fifty ended in another state."}, "notes": ["A learned potential took the relaxation's first steps, and DFT finished it. No distortion of lower symmetry was looked for, except any that an order of spins or orbitals brings, so the crystal may be unstable against one.", "The hull is built from a list of measured and predicted phases of these elements, in the same method. Most of those were relaxed by a learned potential and then loosely by DFT, which in a few left the potential's cell as it was.", "In our tests the cohesive energies of 22 transition metals missed by 0.4 eV per atom on average, and a compound carries its elements' errors in proportion.", "The states at the Fermi level are averaged over about 0.1 eV.", "The formation energy is relative to fcc Pd (ferromagnetic in r²SCAN, unlike the real metal; the moments lower that metal by about 10 meV per Pd atom), fcc Cu and hcp Zn.", "Our list of phases has no other structure of this formula, so none was compared."], "values": {"formation_energy_eV_per_atom": -0.176, "energy_above_hull_meV_per_atom": 35, "cohesive_energy_eV_per_atom": 3.02, "band_gap_eV": 0.0, "states_at_fermi_level_per_eV_per_atom": 0.29, "unenhanced_sommerfeld_coefficient_mJ_per_K2_per_mol_of_atoms": 0.69, "density_g_per_cm3": 9.0, "volume_Å3_per_atom": 12.75, "magnetic_order": "none", "dimensions_of_bonding": 3, "is_polar": false, "nearest_neighbours_Å": {"Cu–Cu": 2.53, "Zn–Zn": 2.57, "Pd–Zn": 2.63}, "neighbours": {"Pd": "8 Zn at 2.63 Å and 4 Cu at 2.69 Å [cuboctahedron]", "Cu": "5 Cu (1 at 2.53 and 4 at 2.56 Å), 6 Zn (2 at 2.62 and 4 at 2.64 Å) and 1 Pd at 2.69 Å [cuboctahedron]", "Zn": "4 Zn (2 at 2.57 and 2 at 2.68 Å), 6 Cu (2 at 2.62 and 4 at 2.64 Å) and 2 Pd at 2.63 Å [cuboctahedron]"}, "shortest_distances_of_other_pairs_Å": {"Pd–Pd": 3.65}, "lowest_mixture_of_other_formulas": [{"formula": "Cu3Zn", "space_group": "Pm-3m", "share_of_atoms": 0.398, "formation_energy_eV_per_atom": -0.076, "structure_is_by_analogy": true}, {"formula": "Cu5Zn8", "space_group": "I-43m", "share_of_atoms": 0.38, "formation_energy_eV_per_atom": -0.126, "structure_is_from": "the Materials Project"}, {"formula": "PdZn", "space_group": "P4/mmm", "share_of_atoms": 0.222, "formation_energy_eV_per_atom": -0.596, "structure_is_from": "the Materials Project"}], "energy_above_that_mixture_meV_per_atom": 35}, "structure": {"cell": {"a": 7.924, "c": 3.654}, "sites": [["Pd", "2a", 0, 0, 0], ["Cu", "8i", 0.3401, 0, 0], ["Zn", "8h", 0.3306, 0.3306, 0]], "relaxed_in": "r²SCAN", "before_relaxation": {"source": "a calculated one from the Alexandria database", "space_group": "I4/mmm", "cell": {"a": 8.23, "c": 3.547}, "sites": [["Pd", "2a", 0, 0, 0], ["Cu", "8i", 0.34, 0, 0], ["Zn", "8h", 0.3314, 0.3314, 0]]}}, "notes_on_the_results": {"notes": ["No lower state came from starting with parallel spins."]}, "run_times": {"relaxation_and_ground_state": ["The learned potential PET-MAD, first guess at the structure, which DFT may not use (9 atoms): 14 s on 4 vCPUs (AMD EPYC).", "r²SCAN single point, 5 runs (9 atoms): from 8 s (320 k-points, light settings) to 21 s (1,029 k-points) on 4 vCPUs, summing to 62 s.", "r²SCAN relaxation (9 atoms, 320 k-points, 8 steps): 27 s on 4 vCPUs (AMD EPYC).", "r²SCAN relaxation (9 atoms, 1,029 k-points, 6 steps): 12 s on 16 vCPUs (AMD EPYC).", "r²SCAN single point with band energies (9 atoms, 375 k-points, bands at 229 k-points): 13 s on 16 vCPUs (AMD EPYC).", "Together these used 14 vCPU-minutes."]}}